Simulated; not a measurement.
{"formula": "Nb5Cu4Si4", "space_group": "I4/m", "property": "surface energy and work function", "of": {"face": "(1 0 0)", "termination": "half a plane of Si, with Nb at 0.59 Å beneath it as cut"}, "method": {"name": "r²SCAN on a slab", "program": "dft", "known_error": "In our r²SCAN tests, work functions were 0.2 eV too low on average and up to 0.7 (37 faces of 16 crystals), and five elements' mean surface energies within 21% of measurement; compounds' are untested."}, "notes": ["The surface stress is rough: in our test on one face of a metal, it went from 0.8 to 1.9 N/m with the mesh and the thickness.", "The cut leaves half of one plane on each side, and a face that ends in a whole plane can have very different values.", "The cut breaks 21.9 Nb–Cu (2.91 to 2.96 Å), 16.4 Cu–Si (2.32 to 2.36 Å), 10.9 Nb–Nb (3.23 Å) and 10.9 Nb–Si (2.77 Å) bonds per nm², for the two new faces together.", "The slab is bare and stoichiometric. A learned potential (PET-OMat) chose its cut and starting positions, from which r²SCAN relaxed it. A reconstruction may have been missed, and no other thickness was tried."], "structure": {"cell": {"a": 10.178, "c": 3.592}, "sites": [["Nb", "2a", 0, 0, 0], ["Nb", "8h", 0.3042, 0.3703, 0], ["Cu", "8h", 0.1035, 0.581, 0], ["Si", "8h", 0.0586, 0.2536, 0]], "relaxed_in": "r²SCAN", "starting_structure": "a measured one from the Crystallography Open Database", "slab": {"atoms": 39, "thickness_A": 15.3, "surface_cell": {"a": 3.59, "b": 10.18, "gamma": 90.0}}}, "values": {"surface_energy_J_per_m2": 2.32, "work_function_eV": 4.44, "tensile_surface_stress_averaged_over_directions_N_per_m": 2.5, "outer_atoms_move_out_from_slab_middle_A": {"Si": -0.02}}, "ground_state": {"method": "r²SCAN", "program": "dft", "energy_above_hull_meV_per_atom": 0, "magnetic_order": "none"}, "notes_on_the_results": {"notes": ["Another cut of this face gives 2.69 J/m², as the mean of its two sides."]}, "run_times": {"this_property": ["The learned potential PET-OMat, first guess at the structure, which DFT may not use (13 atoms): 9 s on 4 vCPUs (Intel Xeon).", "The learned potential PET-OMat, screening and relaxations of candidate slabs, 3 runs (at most 112 atoms): from 46 s (1 face) to 4.0 min (14 faces) on 16 vCPUs (AMD EPYC), summing to 6.1 min.", "r²SCAN relaxation in a fixed cell, 4 runs (cell with vacuum): from 43 s (39 atoms, 44 k-points, 5 steps) to 91 s (78 atoms, 16 k-points, 6 steps) on 16 vCPUs (AMD EPYC), summing to 4.3 min.", "r²SCAN single point, 7 runs: from 43 s (13 atoms, 1,248 k-points) to 94 s (78 atoms, 36 k-points, cell with vacuum) on 16 vCPUs (AMD EPYC), summing to 7.9 min.", "Together these used 4.9 vCPU-hours.", "These runs were for 4 cuts of its faces together."]}}